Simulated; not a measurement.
{"formula": "Sc3Ru2PtGa3", "space_group": "P-62m", "property": "orbital make-up of the electronic states", "method": {"name": "r²SCAN, with Löwdin's projections of the states", "program": "our DFT code", "known_error": "In our tests on 61 crystals, our DFT code and VASP agreed within 0.05 eV on a centre and 1 point on a share nine times in ten, but another choice of orbitals often changes a share by 10 to 60% of itself, and typically moves a centre by 0.1 eV, or by 0.3 for an early metal's d and 0.7 for a metal's p."}, "notes": ["Our DFT code projects the states on free atoms' orbitals, made orthogonal by Löwdin's method, and our own script averages over energy, so counts and shares are approximate.", "A shell's centre is the mean energy of the middle 80% of its filled states, over all its element's atoms, and its marks are the means around their 10% and 90% points. Its count includes its share of the bonds, so a formally empty shell has one too.", "Energies are from the Fermi level, and states are counted down to −12 eV, or −17 for Sc 3d, Ga 4s and Ga 4p. A shell may have gaps between its marks, so its centre is a mean and needn't be a level. Weight in a distant band can pull a mark far out, and the centre too.", "Densities of states are of both spins, and are converged to about 5%, except beside narrow peaks and in dips. Those at the Fermi level are averaged over about 0.1 eV, so beside a steep edge they take in its tail.", "The rest of the states lies in shells that aren't named, such as most elements' outer s, or in no orbital, as between the atoms. Most metals' empty p shells aren't projected on, so their neighbours' counts and shares take in part of that weight.", "The d shell of Sc is wide enough to take in part of the neighbours' states, so its weight in the filled states and at the Fermi level can be too high.", "These states are calculated without spin–orbit coupling, which would split Pt 5d."], "structure": {"cell": {"a": 7.093, "c": 3.486}, "sites": [["Sc", "3f", 0.3981, 0, 0], ["Ru", "2d", "1/3", "2/3", 0.5], ["Pt", "1a", 0, 0, 0], ["Ga", "3g", 0.727, 0, 0.5]], "relaxed_in": "r²SCAN", "starting_structure": "a calculated one from the Open Quantum Materials Database"}, "values": {"filled_shells": {"Sc 3d": {"electrons_per_atom": 1.8, "centre_eV": -2.16, "lower_mark_eV": -5.3, "upper_mark_eV": -0.4}, "Ru 4d": {"electrons_per_atom": 7.6, "centre_eV": -2.08, "lower_mark_eV": -3.5, "upper_mark_eV": -0.9}, "Pt 5d": {"electrons_per_atom": 8.9, "centre_eV": -3.9, "lower_mark_eV": -5.6, "upper_mark_eV": -2.2}, "Ga 4s": {"electrons_per_atom": 1.2, "centre_eV": -6.77, "lower_mark_eV": -8.8, "upper_mark_eV": -2.1}, "Ga 4p": {"electrons_per_atom": 2.2, "centre_eV": -3.09, "lower_mark_eV": -6.1, "upper_mark_eV": -0.5}}, "states_at_the_fermi_level_per_eV_per_atom": 0.6, "mean_states_per_eV_per_atom_in_ranges_from_the_fermi_level": {"−1.5 to 0 eV": 0.62, "−0.3 to 0 eV": 0.55, "0 to 0.3 eV": 0.69, "0 to 1.5 eV": 0.5}, "shares_at_the_fermi_level_percent": {"Sc 3d": 33, "Ga 4p": 27, "Ru 4d": 26, "Pt 5d": 3, "Ga 4s": 2, "the rest": 9}, "states_at_the_fermi_level_per_eV_per_atom_of_its_element": {"Sc 3d": 0.6, "Ru 4d": 0.69, "Pt 5d": 0.16, "Ga 4s": 0.041, "Ga 4p": 0.49}}, "ground_state": {"method": "r²SCAN", "program": "our DFT code", "energy_above_hull_meV_per_atom": 76, "magnetic_order": "none"}, "notes_on_the_results": {"notes": ["Within 1.5 eV of the Fermi level the density of states, per eV and atom and averaged over about 0.1 eV, is highest (1.06) at the lower end of that range. Within 1.5 eV of the Fermi level it is lowest (0.21) at +1.40 eV."]}, "run_times": {"this_property": ["Our DFT code, r²SCAN single point with density of states (9 atoms, 360 k-points, 2,299-point k-mesh for the density of states): 24 s on 16 vCPUs (AMD EPYC)."]}}